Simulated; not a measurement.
{"material": "amorphous SiO₂/largely crystalline HfO₂ with an oxide layer of 50% Ca and 50% Mg", "family": "dipole layers between amorphous silica and largely crystalline hafnia", "design": {"dopant": "Mg", "codopant": "Ca", "share": 50}, "added_cations_1e14_per_cm2": {"Ca": 3.63, "Mg": 3.63}, "method": "Learned potentials made this structure. NEP89 quenched the two films, and PET-MAD relaxed them, and then, with every mass set to 25 u, melted the middle of the stack at 5000 K, held it at 3200 K for 4.5 ps, cooled it to 1400 K in 9 ps and then to 100 K, and relaxed it. r²SCAN at 500 eV (PAW, Γ point, dipole correction) then relaxed it for up to 12 steps, towards 0.12 eV/Å. Atoms tagged 0 stayed where the potentials put them, and those tagged 2 moved as one body. The undoped stacks' and crystalline oxides' values were calculated beforehand in the DFT code, with the same PAW files. A threshold shift is the vacuum step of a blank, which is the same stack with a layer of HfO₂, less this stack's.", "check_against_measurements": "This method missed its check: for six elements, differences between mean shifts were 0.32 V off, where 0.25 was allowed and predicting no change gives 0.44. That supports a large change's direction, and not its size. The other quantities are unchecked. No measured shift was compared for Ca.", "limits": "There is no silicon channel, gate metal or fixed charge, and the layer was put at the interface by hand. The potentials have no explicit long-range electrostatics. PET-MAD's energies favour large dipoles more than r²SCAN's do, so it probably exaggerates differences between layers. The slab's free faces can set its gap. The melt's height is fixed by an assumed volume for each oxide, which the added thickness mostly repeats.", "note": "This is one small glass. Its step scatters from glass to glass by 0.6 to 1.2 V, depending on the layer, so only the mean of many is a prediction. A state's shares are as the DFT code divides it among the atoms, and another division would give other shares.", "zero_of_the_shifts": "The blank only adds HfO₂ to HfO₂, which should shift nothing, yet its vacuum step lies 0.26 ± 0.05 V from that of the stack with no layer, for an unknown cause. So the zero of these shifts is unsure by about that much, and those from the blank were mostly more negative than the measured ones.", "threshold_shift_of_all_cells_V": {"mean": -0.598, "standard_error": 0.076, "cells": 128, "mean_from_the_stack_with_no_layer": -0.333}, "r2SCAN": {"vacuum_step_hafnia_less_silica_eV": -1.827, "slab_gap_eV": 2.988, "highest_filled_state_shares": {"Si": 0.07, "O": 0.93, "Hf": 0.0, "Mg": 0.0, "Ca": 0.0}, "lowest_empty_state_shares": {"Si": 0.0, "O": 0.43, "Hf": 0.57, "Mg": 0.0, "Ca": 0.0}, "threshold_shift_V": -0.086, "largest_force_left_eV_per_angstrom": 0.055, "dopants": {"Ca": {"effective_coordination_number": 5.3, "oxygen_bond_angstrom": 2.378, "share_of_its_oxygens_on_Si": 0.6, "share_of_its_oxygens_on_Hf": 0.55}, "Mg": {"effective_coordination_number": 4.09, "oxygen_bond_angstrom": 2.0, "share_of_its_oxygens_on_Si": 0.92, "share_of_its_oxygens_on_Hf": 0.25}}, "Si_O_Si_bridges": 40, "oxygens_on_one_Si": 16, "O_O_bonds": 0}, "structure_from_the_learned_potentials": {"cell_angstrom": [10.5, 10.5, 28.0], "elements": "Si Si O O O O Si Si O Si Si Si O O Si O O O O O Si Si Si O Si Si O O Si Si O Si O O O O O Si Si O O O O O O O O O O O Si O Si O O O Si O O O Si O O O O O O O O Si Si O O O O O O O O Hf Hf O Hf Hf O O Hf O O Hf Hf O O O Hf O O O O O O O Hf O O Hf Hf Hf Hf O O Hf Hf O O O Hf Hf O O O O O O Hf O O Hf Hf O O O O Hf O O Hf O O O Hf O Hf O Mg O Mg Ca O O O Mg Mg O O O Ca O Ca Ca", "tags": "0101000101110111110101010110000011101111000110111011010110100001100110101222221122222221122112121212111111122221122122211121221212122111112211111111111111111111", "positions_angstrom": [[0.085, 1.847, 6.132], [1.307, 8.473, 9.251], [5.733, 1.923, 8.794], [1.836, 2.666, 11.387], [9.48, 2.924, 5.5], [9.494, 8.159, 6.071], [8.336, 3.964, 6.127], [1.427, 10.012, 13.828], [6.788, 7.422, 5.842], [2.431, 3.932, 10.368], [6.96, 1.699, 9.799], [5.008, 2.982, 13.644], [6.843, 3.628, 5.553], [4.599, 6.901, 11.913], [5.287, 8.157, 11.032], [3.377, 3.088, 13.571], [6.826, 7.766, 11.106], [8.742, 8.651, 14.636], [8.656, 5.58, 6.023], [7.245, 6.79, 13.807], [0.212, 9.227, 6.423], [2.053, 2.413, 12.98], [4.4, 2.756, 8.399], [9.015, 3.815, 12.568], [8.275, 7.118, 6.503], [0.442, 7.831, 11.878], [2.108, 0.801, 13.12], [4.267, 8.167, 5.06], [3.259, 9.254, 5.81], [3.869, 7.798, 8.179], [1.657, 8.867, 5.699], [5.261, 3.991, 5.814], [7.165, 2.978, 10.774], [7.929, 5.438, 10.9], [1.875, 9.62, 10.182], [4.216, 2.88, 5.188], [4.994, 9.485, 11.971], [6.033, 0.227, 12.227], [8.441, 3.95, 11.044], [2.964, 4.928, 11.565], [1.594, 2.156, 5.582], [10.28, 0.24, 5.936], [2.362, 7.375, 8.606], [4.704, 8.121, 9.539], [0.452, 9.321, 12.611], [8.092, 7.309, 8.124], [8.398, 1.43, 9.054], [3.81, 3.228, 9.806], [8.772, 2.291, 14.673], [3.715, 9.208, 7.381], [9.636, 2.519, 13.317], [9.679, 7.125, 12.614], [5.203, 6.975, 5.739], [9.371, 5.946, 14.994], [8.313, 3.641, 7.708], [7.152, 10.252, 13.317], [8.842, 7.112, 14.036], [0.012, 2.103, 7.733], [0.076, 7.785, 10.274], [4.516, 6.73, 7.179], [3.172, 1.799, 5.859], [5.078, 5.465, 5.114], [3.427, 1.845, 7.47], [1.448, 4.379, 9.283], [9.625, 3.435, 10.027], [3.462, 0.288, 5.303], [4.916, 3.97, 7.426], [5.372, 1.565, 12.868], [6.692, 0.443, 10.772], [9.313, 2.744, 8.601], [3.159, 6.258, 12.413], [0.502, 9.185, 8.041], [8.376, 0.15, 16.918], [4.391, 4.18, 21.127], [1.914, 2.425, 22.885], [4.723, 5.93, 22.939], [9.973, 2.423, 22.939], [1.914, 5.927, 22.886], [5.816, 1.187, 17.591], [7.5, 7.713, 18.766], [3.28, 9.427, 21.412], [7.163, 9.428, 22.883], [5.868, 7.676, 22.513], [0.617, 4.172, 22.514], [4.391, 0.678, 21.128], [1.863, 7.678, 20.926], [0.616, 7.674, 22.513], [0.243, 10.484, 14.864], [5.89, 4.24, 13.239], [0.619, 0.673, 22.515], [8.531, 9.426, 21.412], [1.89, 7.218, 12.107], [4.569, 4.102, 18.066], [9.643, 0.674, 21.127], [4.231, 2.503, 17.004], [7.113, 7.673, 20.926], [0.364, 5.383, 18.761], [1.914, 9.425, 22.885], [0.474, 8.087, 18.033], [7.165, 5.929, 22.886], [0.576, 2.714, 18.69], [3.449, 8.102, 17.079], [6.22, 4.774, 18.916], [7.387, 4.03, 17.575], [8.275, 5.782, 19.32], [2.223, 7.623, 18.739], [2.113, 4.243, 18.544], [3.28, 5.929, 21.412], [5.866, 0.676, 22.514], [4.722, 9.426, 22.939], [7.161, 2.425, 22.884], [2.532, 7.344, 15.438], [9.948, 9.328, 16.609], [9.974, 5.924, 22.937], [1.863, 4.176, 20.929], [3.258, 0.686, 17.227], [8.53, 2.423, 21.413], [8.531, 5.924, 21.412], [4.72, 2.43, 22.94], [8.553, 9.441, 19.336], [1.933, 5.998, 16.91], [8.704, 7.606, 17.15], [9.641, 4.172, 21.128], [8.377, 2.276, 19.312], [3.28, 2.428, 21.412], [7.113, 0.676, 20.928], [3.108, 2.436, 19.27], [5.866, 4.178, 22.515], [9.356, 3.961, 18.636], [7.111, 4.178, 20.929], [5.92, 6.589, 18.364], [1.863, 0.678, 20.927], [9.642, 7.675, 21.125], [4.67, 9.715, 17.362], [0.523, 0.254, 17.521], [3.074, 5.913, 19.351], [7.454, 0.534, 18.695], [5.31, 2.68, 15.255], [4.392, 7.678, 21.125], [9.973, 9.424, 22.938], [1.872, 0.871, 18.807], [0.589, 7.77, 15.533], [10.368, 6.27, 16.854], [2.95, 9.501, 19.243], [9.178, 10.17, 13.399], [3.239, 6.142, 14.018], [6.656, 8.603, 14.365], [6.899, 0.968, 15.413], [6.134, 9.319, 18.643], [2.385, 3.221, 16.75], [9.696, 1.245, 12.34], [6.465, 5.888, 12.219], [8.275, 7.104, 9.94], [0.706, 2.888, 13.81], [5.612, 9.52, 15.678], [2.576, 9.072, 14.38], [0.357, 2.22, 16.161], [9.806, 4.232, 16.723], [7.76, 4.37, 15.293], [0.654, 0.883, 10.478]]}, "structure_after_r2SCAN": {"cell_angstrom": [10.5, 10.5, 28.0], "elements": "Si Si O O O O Si Si O Si Si Si O O Si O O O O O Si Si Si O Si Si O O Si Si O Si O O O O O Si Si O O O O O O O O O O O Si O Si O O O Si O O O Si O O O O O O O O Si Si O O O O O O O O Hf Hf O Hf Hf O O Hf O O Hf Hf O O O Hf O O O O O O O Hf O O Hf Hf Hf Hf O O Hf Hf O O O Hf Hf O O O O O O Hf O O Hf Hf O O O O Hf O O Hf O O O Hf O Hf O Mg O Mg Ca O O O Mg Mg O O O Ca O Ca Ca", "tags": "0101000101110111110101010110000011101111000110111011010110100001100110101222221122222221122112121212111111122221122122211121221212122111112211111111111111111111", "positions_angstrom": [[0.085, 1.847, 6.132], [1.302, 8.447, 9.237], [5.733, 1.923, 8.794], [1.844, 2.56, 11.348], [9.48, 2.924, 5.5], [9.494, 8.159, 6.071], [8.336, 3.964, 6.127], [1.511, 9.827, 13.738], [6.788, 7.422, 5.842], [2.419, 3.876, 10.386], [6.971, 1.624, 9.762], [5.071, 2.796, 13.591], [6.843, 3.628, 5.553], [4.666, 6.768, 11.822], [5.354, 8.051, 10.989], [3.439, 2.884, 13.528], [6.89, 7.667, 11.091], [8.836, 8.428, 14.538], [8.656, 5.58, 6.023], [7.342, 6.565, 13.739], [0.212, 9.227, 6.423], [2.107, 2.239, 12.92], [4.4, 2.756, 8.399], [9.051, 3.66, 12.582], [8.275, 7.118, 6.503], [0.51, 7.664, 11.819], [2.17, 0.626, 13.032], [4.267, 8.167, 5.06], [3.259, 9.254, 5.81], [3.869, 7.798, 8.179], [1.657, 8.867, 5.699], [5.261, 3.991, 5.814], [7.203, 2.852, 10.8], [7.965, 5.312, 10.888], [1.877, 9.576, 10.18], [4.216, 2.88, 5.188], [5.05, 9.356, 11.943], [6.113, 0.082, 12.147], [8.471, 3.829, 11.065], [3.044, 4.764, 11.608], [1.594, 2.156, 5.582], [10.28, 0.24, 5.936], [2.362, 7.375, 8.606], [4.74, 8.081, 9.514], [0.509, 9.133, 12.567], [8.092, 7.309, 8.124], [8.398, 1.407, 8.992], [3.778, 3.189, 9.787], [8.838, 2.03, 14.595], [3.715, 9.208, 7.381], [9.699, 2.33, 13.257], [9.771, 6.906, 12.535], [5.203, 6.975, 5.739], [9.464, 5.686, 14.884], [8.313, 3.641, 7.708], [7.248, 10.088, 13.214], [8.94, 6.881, 13.955], [0.012, 2.103, 7.733], [0.106, 7.698, 10.229], [4.516, 6.73, 7.179], [3.172, 1.799, 5.859], [5.078, 5.465, 5.114], [3.427, 1.845, 7.47], [1.424, 4.454, 9.381], [9.661, 3.346, 10.048], [3.462, 0.288, 5.303], [4.916, 3.97, 7.426], [5.454, 1.414, 12.782], [6.72, 0.315, 10.672], [9.313, 2.744, 8.601], [3.244, 6.134, 12.359], [0.502, 9.185, 8.041], [8.482, -0.156, 16.785], [4.552, 3.801, 20.982], [2.075, 2.045, 22.74], [4.884, 5.55, 22.794], [10.134, 2.043, 22.794], [2.076, 5.548, 22.74], [5.921, 0.858, 17.508], [7.63, 7.351, 18.627], [3.441, 9.047, 21.267], [7.324, 9.049, 22.738], [6.029, 7.296, 22.368], [0.778, 3.793, 22.369], [4.552, 0.298, 20.983], [2.024, 7.298, 20.781], [0.777, 7.294, 22.368], [0.33, 10.275, 14.787], [5.939, 4.077, 13.222], [0.78, 0.294, 22.37], [8.692, 9.046, 21.266], [1.972, 7.076, 12.037], [4.68, 3.774, 17.951], [9.804, 0.295, 20.982], [4.335, 2.168, 16.913], [7.274, 7.294, 20.781], [0.504, 5.041, 18.626], [2.075, 9.046, 22.74], [0.619, 7.759, 17.905], [7.326, 5.549, 22.741], [0.714, 2.375, 18.559], [3.596, 7.804, 16.957], [6.346, 4.415, 18.779], [7.491, 3.647, 17.452], [8.416, 5.424, 19.18], [2.366, 7.261, 18.589], [2.248, 3.896, 18.42], [3.441, 5.55, 21.267], [6.027, 0.296, 22.369], [4.883, 9.046, 22.794], [7.322, 2.046, 22.738], [2.618, 7.147, 15.339], [10.058, 9.017, 16.506], [10.135, 5.544, 22.792], [2.024, 3.797, 20.784], [3.359, 0.344, 17.087], [8.691, 2.044, 21.268], [8.692, 5.545, 21.266], [4.881, 2.05, 22.795], [8.702, 9.081, 19.19], [2.05, 5.739, 16.774], [8.831, 7.277, 17.026], [9.802, 3.792, 20.983], [8.534, 1.906, 19.172], [3.442, 2.049, 21.266], [7.274, 0.296, 20.782], [3.261, 2.064, 19.124], [6.026, 3.798, 22.37], [9.498, 3.612, 18.499], [7.272, 3.798, 20.784], [6.074, 6.217, 18.183], [2.024, 0.299, 20.782], [9.803, 7.296, 20.98], [4.805, 9.406, 17.247], [0.631, -0.07, 17.417], [3.226, 5.556, 19.214], [7.589, 0.177, 18.563], [5.408, 2.429, 15.178], [4.553, 7.298, 20.98], [10.134, 9.044, 22.793], [2.009, 0.5, 18.67], [0.662, 7.509, 15.402], [10.49, 5.956, 16.719], [3.106, 9.142, 19.115], [9.265, 10.002, 13.33], [3.398, 5.998, 13.95], [6.759, 8.397, 14.204], [7.001, 0.731, 15.328], [6.283, 8.957, 18.501], [2.499, 2.892, 16.633], [9.759, 1.084, 12.245], [6.487, 5.725, 12.174], [8.325, 6.978, 9.919], [0.76, 2.695, 13.761], [5.726, 9.257, 15.558], [2.657, 8.892, 14.312], [0.453, 1.901, 16.068], [9.909, 3.925, 16.593], [7.821, 4.131, 15.165], [0.648, 0.835, 10.352]]}, "run_times": ["melt and quench of 2 cells with the learned potential PET-MAD, 64 runs (160 atoms): 2,110 to 10,808 s each on 4 vCPUs (AMD EPYC, Intel Xeon).", "r²SCAN relaxation, 128 runs (160 atoms): 82 to 822 s each on 16 vCPUs (AMD EPYC, Intel Xeon).", "HSE06 single point, 4 runs (160 atoms): 378 to 899 s each on 16 vCPUs (AMD EPYC, Intel Xeon)."]}